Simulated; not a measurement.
{"subject": "A step of wet etching: the Si–Si bond of Si(SiH₃)(OH)₂–SiH₃, attacked in water by H₂O₂ with HF, as an oxidant, with 3 further water molecules", "context": "The cluster is a free molecule that stands for one site of silicon, with no lattice to hold it. The etchant is met in mixtures of HF and H₂O₂. Clusters and etchants are crossed systematically, so this needn't be a workable etch, and one step's rate isn't a film's etch rate.", "cluster_smiles": "O[Si:1](O)([SiH3])[SiH3:2]", "etchant_smiles": "[OH:3][OH:4].F", "numbered_atoms": "1 is the centre, 2 leaves it, and 3 or an atom like it attacks, and parts from 4. Protons on N, O, S and halogens are free to move, so the names are of the starting forms.", "total_charge": 0, "method": {"search": "A learned potential (OrbMol-v2), with a correction for the solvent that we fitted to DFT, searched at random for the complexes, intermediates and saddles, with protons passing directly or by way of the other molecules. It kept only paths on which the named etchant breaks the named bond, though a water may bind the centre too, and which leave the cluster's other bonds whole. So an attack by another of the molecules, on another bond or on a capping group may be faster. Most of that search ran on a quicker network that we taught to copy the potential, which then refined the lowest. All structures are closed shells, so no path by way of radicals, or of the solid's own electrons and holes, was searched.", "structures_and_vibrations": "B3LYP-D4 in PySCF, in a C-PCM continuum of water with SMD's radii (but at least 2 Å for metals), then converged the lowest candidates, followed each saddle downhill to both its ends by relaxations in short steps, and gave the vibrations, by differences of its forces. Its basis is def2-SVP on H to F, and def2-TZVP on heavier atoms without the main groups' f functions, with diffuse functions on N, chalcogens and halogens. Every structure, vibration and energy here is from DFT or beyond. ", "energies": "Final energies are single points by PySCF, in the def2-TZVPD basis with density fitting, in SMD's continuum of water at 25 °C, with SMD18's radii for Br and I and at least 2 Å for each metal. Elements past Kr have def2's scalar-relativistic core potentials, and there is no other relativity, no spin–orbit coupling and no counterpoise correction. The second continuum is C-PCM, with 1.2 times the van der Waals radii (1.32 Å for H, and at least 2.4 Å for metals) and no surface tensions. The values in a vacuum are on the same structures. There most ions with two or more negative charges don't bind their last electrons, which only the basis holds in. CCSD(T) is a composite estimate of its basis limit in a vacuum, with ωB97M-V's solvation energy added: Hartree–Fock in quadruple zeta, MP2's correlation extrapolated from triple and quadruple zeta (both by PySCF), and Psi4's DLPNO-CCSD(T) less its local MP2 in triple zeta, with its normal cut-offs, but for a tight one on pairs and looser ones on triples. The bases are jun-cc-pV(n+d)Z for H, B to F and Al to Cl, cc-pwCVnZ for the d block, and aug-cc-pwCVnZ less its highest diffuse shell for the heavier p block, with core potentials from Cu on. The d block's outer cores and the heavier p block's d shells are correlated, and other cores are frozen. On 14 small reactions of ours, the local approximation was 0.014 eV (0.6% of their mean size) from canonical CCSD(T) on average, and at most 0.04 eV (3%), and bound every complex a little too weakly.", "charges_and_bond_orders": "Charges, Wiberg's bond orders (both in intrinsic atomic orbitals) and frontier levels are ωB97M-V's in SMD. Atoms are numbered by their lines in that point's own structure, and angles are in degrees.", "free_energies": "A free energy adds to each method's energy the zero-point and thermal terms of a rigid rotor and harmonic oscillator, with Grimme's free-rotor entropy for soft modes, at 1 mol/L. Each state is the lowest arrangement that was found for it, with no symmetry number or entropy of conformers, so values are for one bond. Changes of conformer and of hydrogen bonds, the moves of protons away from an intermediate's centre or within the reactants' and products' complexes, and a metal's uptake of water are all taken to be fast.", "barriers_and_rates": "The barrier is the largest rise in free energy along the path, from the separate reactants, their complex, or any intermediate that is reached before that rise's top. B3LYP-D4, with estimated thermal terms, judges which minima off the path are so reached. But where such a minimum seemed deep enough to raise the barrier, and its way in lay within about 30 kJ/mol of that top, ωB97M-V at 25 °C settles it for all methods. Every method's barrier is along the path that is lowest by ωB97M-V, which needn't be its own lowest. Rates are Eyring's, with no tunnelling or recrossing. The continuum is that of pure water at 25 °C at every temperature, which is a rough stand-in for a hot or concentrated bath, and its own entropy is counted in the energy. Bringing molecules together costs a gas's entropy here, so a barrier from the separate reactants probably grows too fast with temperature, by roughly 15 kJ/mol in 100 K, and these rates give no reliable activation energy."}, "known_errors": "These calculations missed their check against measurements, in every method. On 31 measured rates of molecules in water, ωB97M-V's barriers are 13 kJ/mol (17%) off on average, which is over a hundredfold in rate. It orders 49 of 53 clearly different pairs of molecules' rates rightly, but its differences are about as far off as the measured ones are large. Against 19 etch rates of Si, Ge and their compounds, each taken as one site's barrier, it's 27 kJ/mol (30%) off, and orders only 16 of 21 clear pairs rightly, so it doesn't predict selectivities. Its 22 activation energies are 30 kJ/mol (51%) too low on average. No molecule tested an oxidation, fluoride's attack on Si, or any bond of Si or Ge but Si–O, and nothing tested HfO₂, ZrO₂, a low-k film or any III–V compound but AlN. For Si–Si and Si–H bonds, ωB97M-V's barriers are 4 kJ/mol (5%) off on average against five etch rates of silicon, in baths with no oxidant. In our oxidations by peroxides, ωB97M-V is on average 14 kJ/mol (about 12% of the barrier) above CCSD(T) at 100 highest saddles whose O–O is over 1.7 Å, by up to 49, but on average level with it at 292 shorter ones. So a barrier with a long O–O is probably too high, and its choice between two mechanisms with unlike O–O lengths is unreliable. The products' complex is the lowest oxidised form that was found, which may lie further steps beyond the last saddle. In our own tests, three new searches in place of the one, with an earlier and less thorough way of following them up, moved 102 barriers by 4 kJ/mol (6%) on average, 13 of them by over 10, and by at most 26. Converging and vibrating the structures again in a triple-zeta basis on every atom moved 21 smaller cases' barriers by 1.2 kJ/mol (1.4%) on average, and by at most 4. The forces leave out the grid's response. Adding it, on a finer grid, moved 34 structures' free energies by 0.3 kJ/mol on average (0.4% of a typical barrier), and by at most 3.", "separate_reactants": {"about": "The zero of every level is the cluster alone at 1 mol/L, and the etchant together with its waters at 1 mol/L, each in the continuum. That leaves out the coming together of HF and H₂O₂ from a dilute bath, whose free energy is +10 kJ/mol by ωB97M-V at 1 mol/L, from three waters round each.", "cluster": {"centre": "Si2", "centre's_charge": 1.08, "centre's_neighbours": [{"atoms": "Si2–Si5", "group": "SiH₃, which leaves", "length_ang": 2.353, "bond_order": 0.93, "charge": 0.33}, {"atoms": "Si2–O1", "group": "OH", "length_ang": 1.664, "bond_order": 0.75, "charge": -0.91, "hydrogen_bonds_accepted": 0, "angle_from_the_leaving_atom": 111}, {"atoms": "Si2–O3", "group": "OH", "length_ang": 1.664, "bond_order": 0.75, "charge": -0.91, "hydrogen_bonds_accepted": 0, "angle_from_the_leaving_atom": 104}, {"atoms": "Si2–Si4", "group": "SiH₃", "length_ang": 2.353, "bond_order": 0.93, "charge": 0.33, "angle_from_the_leaving_atom": 115}], "highest_filled_eV": -9.265, "lowest_empty_eV": 0.773}, "etchant_with_its_waters": {"molecules": "H₂O₂ + HF + 3 H₂O", "highest_filled_eV": -10.851}}, "mechanism": "oxidation in several steps", "lowest_path_found": [{"point": "the reactants' complex", "molecules": "Si₃H₈O₂ + H₂O₂ + HF + 3 H₂O", "free_energy_at_25_C_kJ_per_mol": {"ωB97M-V": 16.0, "PBE0-D3(BJ)": 9.1, "r²SCAN-D4": 10.0, "LC-ωPBE-D3(BJ)": 14.1, "ωB97M-V in C-PCM": 17.3}, "energy_without_thermal_terms_by_ωB97M-V_kJ_per_mol": -43.0, "centre": "Si2", "centre's_charge": 1.03, "centre's_neighbours": [{"atoms": "Si2–Si5", "group": "SiH₃, which leaves", "length_ang": 2.354, "bond_order": 0.94, "charge": 0.34}, {"atoms": "Si2–O1", "group": "OH", "length_ang": 1.67, "bond_order": 0.74, "charge": -0.88, "hydrogen_bonds_accepted": 1, "angle_from_the_leaving_atom": 110}, {"atoms": "Si2–O3", "group": "OH", "length_ang": 1.665, "bond_order": 0.75, "charge": -0.89, "hydrogen_bonds_accepted": 1, "angle_from_the_leaving_atom": 105}, {"atoms": "Si2–Si4", "group": "SiH₃", "length_ang": 2.353, "bond_order": 0.94, "charge": 0.35, "angle_from_the_leaving_atom": 116}]}, {"point": "saddle 1", "what": "Between the two ends of its descents, Si2–O7 forms and H23 moves from O7 to F8.", "unstable_mode_per_cm": "150i", "that_mode_mostly_changes": ["F8–H23", "Si2–O7", "O7–H23"], "free_energy_at_25_C_kJ_per_mol": {"ωB97M-V": 73.6, "PBE0-D3(BJ)": 70.6, "r²SCAN-D4": 60.1, "LC-ωPBE-D3(BJ)": 74.0, "ωB97M-V in C-PCM": 77.5}, "energy_without_thermal_terms_by_ωB97M-V_kJ_per_mol": 15.2, "centre": "Si2", "centre's_charge": 1.08, "centre's_neighbours": [{"atoms": "Si2–Si5", "group": "SiH₃, which leaves", "length_ang": 2.364, "bond_order": 0.9, "charge": 0.31}, {"atoms": "Si2–O1", "group": "OH", "length_ang": 1.702, "bond_order": 0.67, "charge": -0.84, "hydrogen_bonds_accepted": 1, "angle_from_the_leaving_atom": 118}, {"atoms": "Si2–O3", "group": "OH", "length_ang": 1.733, "bond_order": 0.6, "charge": -0.95, "hydrogen_bonds_accepted": 0, "angle_from_the_leaving_atom": 97}, {"atoms": "Si2–Si4", "group": "SiH₃", "length_ang": 2.356, "bond_order": 0.92, "charge": 0.32, "angle_from_the_leaving_atom": 122}, {"atoms": "Si2–O7", "group": "OH(O)", "length_ang": 2.121, "bond_order": 0.28, "charge": -0.43, "hydrogen_bonds_accepted": 0, "angle_from_the_leaving_atom": 83}], "other_changing_bonds": [{"atoms": "O7–H23", "length_ang": 1.158, "bond_order": 0.47}, {"atoms": "F8–H23", "length_ang": 1.195, "bond_order": 0.36}]}, {"point": "intermediate 1", "what": "an adduct", "molecules": "Si₃H₉O₄⁻ + HF + H₃O⁺ + 2 H₂O", "free_energy_at_25_C_kJ_per_mol": {"ωB97M-V": 68.0, "PBE0-D3(BJ)": 65.6, "r²SCAN-D4": 54.1, "LC-ωPBE-D3(BJ)": 71.2, "ωB97M-V in C-PCM": 73.5}, "energy_without_thermal_terms_by_ωB97M-V_kJ_per_mol": 6.9, "centre": "Si2", "centre's_charge": 1.11, "centre's_neighbours": [{"atoms": "Si2–Si5", "group": "SiH₃, which leaves", "length_ang": 2.373, "bond_order": 0.88, "charge": 0.29}, {"atoms": "Si2–O1", "group": "OH", "length_ang": 1.714, "bond_order": 0.65, "charge": -0.83, "hydrogen_bonds_accepted": 1, "angle_from_the_leaving_atom": 120}, {"atoms": "Si2–O3", "group": "OH", "length_ang": 1.762, "bond_order": 0.56, "charge": -0.96, "hydrogen_bonds_accepted": 0, "angle_from_the_leaving_atom": 93}, {"atoms": "Si2–Si4", "group": "SiH₃", "length_ang": 2.36, "bond_order": 0.91, "charge": 0.3, "angle_from_the_leaving_atom": 122}, {"atoms": "Si2–O7", "group": "O(O)", "length_ang": 1.923, "bond_order": 0.41, "charge": -0.48, "hydrogen_bonds_accepted": 1, "angle_from_the_leaving_atom": 85}]}, {"point": "saddle 2", "what": "Between the two ends of its descents, Si5–O7 forms, Si2–Si5 breaks, O6–O7 breaks, H21 moves from O10 to O6 and H25 moves from O11 to O10.", "unstable_mode_per_cm": "414i", "that_mode_mostly_changes": ["O6–O7", "Si5–O7"], "free_energy_at_25_C_kJ_per_mol": {"ωB97M-V": 89.4, "PBE0-D3(BJ)": 74.0, "r²SCAN-D4": 42.3, "LC-ωPBE-D3(BJ)": 107.5, "ωB97M-V in C-PCM": 93.6}, "energy_without_thermal_terms_by_ωB97M-V_kJ_per_mol": 34.8, "centre": "Si2", "centre's_charge": 1.24, "centre's_neighbours": [{"atoms": "Si2–Si5", "group": "SiH₃, which leaves", "length_ang": 2.453, "bond_order": 0.69, "charge": 0.31}, {"atoms": "Si2–O1", "group": "OH", "length_ang": 1.728, "bond_order": 0.6, "charge": -0.8, "hydrogen_bonds_accepted": 1, "angle_from_the_leaving_atom": 124}, {"atoms": "Si2–O3", "group": "OH", "length_ang": 1.697, "bond_order": 0.67, "charge": -0.87, "hydrogen_bonds_accepted": 1, "angle_from_the_leaving_atom": 122}, {"atoms": "Si2–Si4", "group": "SiH₃", "length_ang": 2.406, "bond_order": 0.81, "charge": 0.23, "angle_from_the_leaving_atom": 93}, {"atoms": "Si2–O7", "group": "O(O)", "length_ang": 1.738, "bond_order": 0.59, "charge": -0.58, "hydrogen_bonds_accepted": 0, "angle_from_the_leaving_atom": 71}], "other_changing_bonds": [{"atoms": "Si5–O7", "length_ang": 2.507, "bond_order": 0.16}, {"atoms": "O6–O7", "length_ang": 1.624, "bond_order": 0.8}, {"atoms": "O10–H25", "length_ang": 1.498, "bond_order": 0.21}, {"atoms": "O11–H25", "length_ang": 1.04, "bond_order": 0.62}]}, {"point": "the products' complex", "molecules": "Si₃H₈O₃ + HF + 4 H₂O", "free_energy_at_25_C_kJ_per_mol": {"ωB97M-V": -537.9, "PBE0-D3(BJ)": -518.3, "r²SCAN-D4": -535.3, "LC-ωPBE-D3(BJ)": -527.8, "ωB97M-V in C-PCM": -536.6}, "energy_without_thermal_terms_by_ωB97M-V_kJ_per_mol": -594.8, "centre": "Si2", "centre's_charge": 1.53, "centre's_neighbours": [{"atoms": "Si2–Si5", "group": "SiH₃(O), which leaves", "length_ang": 3.164, "bond_order": 0, "charge": 1.05}, {"atoms": "Si2–O1", "group": "OH", "length_ang": 1.652, "bond_order": 0.73, "charge": -0.9, "hydrogen_bonds_accepted": 1}, {"atoms": "Si2–O3", "group": "OH", "length_ang": 1.634, "bond_order": 0.8, "charge": -0.93, "hydrogen_bonds_accepted": 0}, {"atoms": "Si2–Si4", "group": "SiH₃", "length_ang": 2.339, "bond_order": 0.91, "charge": 0.31}, {"atoms": "Si2–O7", "group": "O(Si)", "length_ang": 1.639, "bond_order": 0.71, "charge": -1.02, "hydrogen_bonds_accepted": 0}]}], "barrier": {"at_25_C_kJ_per_mol": {"ωB97M-V": 89.4, "PBE0-D3(BJ)": 74.0, "r²SCAN-D4": 60.1, "LC-ωPBE-D3(BJ)": 107.5, "ωB97M-V in C-PCM": 93.6}, "range_over_the_methods_kJ_per_mol": 47.4, "that_range_as_percent_of_ωB97M-V's_barrier": 53, "by_ωB97M-V_it_runs": "from the separate reactants to saddle 2", "its_parts_by_ωB97M-V_kJ_per_mol": {"energy_in_a_vacuum": 19.5, "the_continuum": 15.2, "zero_point_energy": -0.4, "thermal_enthalpy": -1.7, "minus_T_times_entropy": 56.8}, "the_same_rise_by_the_structures'_B3LYP-D4_kJ_per_mol": 77.7}, "rates": [{"celsius": 25, "barrier_by_ωB97M-V_kJ_per_mol": 89.4, "log10_of_the_rate_per_second_with_1_mol_per_L_of_etchant_with_its_parts_together": {"ωB97M-V": -2.9, "PBE0-D3(BJ)": -0.2, "r²SCAN-D4": 2.3, "LC-ωPBE-D3(BJ)": -6.0, "ωB97M-V in C-PCM": -3.6}}, {"celsius": 80, "barrier_by_ωB97M-V_kJ_per_mol": 100.3, "log10_of_the_rate_per_second_with_1_mol_per_L_of_etchant_with_its_parts_together": {"ωB97M-V": -2.0, "PBE0-D3(BJ)": 0.3, "r²SCAN-D4": 2.3, "LC-ωPBE-D3(BJ)": -4.6, "ωB97M-V in C-PCM": -2.6}}], "another_path": {"mechanism": "oxidation in several steps", "points": ["the reactants' complex", {"point": "saddle 3", "what": "Between the two ends of its descents, Si2–O7 forms and H21 moves from O7 to F8.", "unstable_mode_per_cm": "139i", "that_mode_mostly_changes": ["Si2–O7", "F8–H21", "O7–H21"], "free_energy_at_25_C_kJ_per_mol": {"ωB97M-V": 74.2, "PBE0-D3(BJ)": 74.0, "r²SCAN-D4": 67.6, "LC-ωPBE-D3(BJ)": 71.4, "ωB97M-V in C-PCM": 74.2}, "energy_without_thermal_terms_by_ωB97M-V_kJ_per_mol": 19.8, "centre": "Si2", "centre's_charge": 0.99, "centre's_neighbours": [{"atoms": "Si2–Si5", "group": "SiH₃, which leaves", "length_ang": 2.36, "bond_order": 0.93, "charge": 0.36}, {"atoms": "Si2–O1", "group": "OH", "length_ang": 1.672, "bond_order": 0.74, "charge": -0.89, "hydrogen_bonds_accepted": 1, "angle_from_the_leaving_atom": 119}, {"atoms": "Si2–O3", "group": "OH₂", "length_ang": 1.826, "bond_order": 0.5, "charge": -0.72, "hydrogen_bonds_accepted": 0, "angle_from_the_leaving_atom": 95}, {"atoms": "Si2–Si4", "group": "SiH₃", "length_ang": 2.35, "bond_order": 0.93, "charge": 0.36, "angle_from_the_leaving_atom": 120}, {"atoms": "Si2–O7", "group": "OH(O)", "length_ang": 2.209, "bond_order": 0.26, "charge": -0.43, "hydrogen_bonds_accepted": 0, "angle_from_the_leaving_atom": 87}], "other_changing_bonds": [{"atoms": "O7–H21", "length_ang": 1.115, "bond_order": 0.52}, {"atoms": "F8–H21", "length_ang": 1.252, "bond_order": 0.31}]}, {"point": "intermediate 2", "what": "an adduct", "molecules": "Si₃H₁₀O₄ + HF + 3 H₂O", "free_energy_at_25_C_kJ_per_mol": {"ωB97M-V": 45.4, "PBE0-D3(BJ)": 53.3, "r²SCAN-D4": 44.3, "LC-ωPBE-D3(BJ)": 52.7, "ωB97M-V in C-PCM": 46.1}, "energy_without_thermal_terms_by_ωB97M-V_kJ_per_mol": -12.5, "centre": "Si2", "centre's_charge": 1.03, "centre's_neighbours": [{"atoms": "Si2–Si5", "group": "SiH₃, which leaves", "length_ang": 2.354, "bond_order": 0.92, "charge": 0.35}, {"atoms": "Si2–O1", "group": "OH", "length_ang": 1.704, "bond_order": 0.66, "charge": -0.82, "hydrogen_bonds_accepted": 1, "angle_from_the_leaving_atom": 119}, {"atoms": "Si2–O3", "group": "OH₂", "length_ang": 2.144, "bond_order": 0.28, "charge": -0.74, "hydrogen_bonds_accepted": 0, "angle_from_the_leaving_atom": 83}, {"atoms": "Si2–Si4", "group": "SiH₃", "length_ang": 2.355, "bond_order": 0.93, "charge": 0.33, "angle_from_the_leaving_atom": 123}, {"atoms": "Si2–O7", "group": "O(O)", "length_ang": 1.755, "bond_order": 0.6, "charge": -0.57, "hydrogen_bonds_accepted": 0, "angle_from_the_leaving_atom": 91}]}, {"point": "saddle 4", "what": "Between the two ends of its descents, Si5–O7 forms, Si2–Si5 breaks, O6–O7 breaks and H13 moves from O3 to O6.", "unstable_mode_per_cm": "477i", "that_mode_mostly_changes": ["O6–O7", "Si5–O7"], "free_energy_at_25_C_kJ_per_mol": {"ωB97M-V": 90.0, "PBE0-D3(BJ)": 74.5, "r²SCAN-D4": 43.0, "LC-ωPBE-D3(BJ)": 108.1, "ωB97M-V in C-PCM": 90.8}, "energy_without_thermal_terms_by_ωB97M-V_kJ_per_mol": 43.7, "centre": "Si2", "centre's_charge": 1.21, "centre's_neighbours": [{"atoms": "Si2–Si5", "group": "SiH₃, which leaves", "length_ang": 2.473, "bond_order": 0.66, "charge": 0.31}, {"atoms": "Si2–O1", "group": "OH", "length_ang": 1.688, "bond_order": 0.67, "charge": -0.84, "hydrogen_bonds_accepted": 1, "angle_from_the_leaving_atom": 99}, {"atoms": "Si2–O3", "group": "OH₂", "length_ang": 1.842, "bond_order": 0.42, "charge": -0.72, "hydrogen_bonds_accepted": 0, "angle_from_the_leaving_atom": 159}, {"atoms": "Si2–Si4", "group": "SiH₃", "length_ang": 2.353, "bond_order": 0.89, "charge": 0.29, "angle_from_the_leaving_atom": 97}, {"atoms": "Si2–O7", "group": "O(O)", "length_ang": 1.691, "bond_order": 0.71, "charge": -0.59, "hydrogen_bonds_accepted": 0, "angle_from_the_leaving_atom": 71}], "other_changing_bonds": [{"atoms": "Si5–O7", "length_ang": 2.494, "bond_order": 0.17}, {"atoms": "O6–O7", "length_ang": 1.657, "bond_order": 0.77}]}, "the products' complex"], "barrier_at_25_C_kJ_per_mol": {"ωB97M-V": 90.0, "PBE0-D3(BJ)": 74.5, "r²SCAN-D4": 67.6, "LC-ωPBE-D3(BJ)": 108.1, "ωB97M-V in C-PCM": 90.8}}, "net_reaction": {"about": "That bond's reaction with the neutral reagent, between separate molecules in the continuum with no explicit water, each at 1 mol/L but for water, which is pure. The path's own products may differ from these, as by taking up water. Against eight measured equilibria, ωB97M-V's net reactions are 28 kJ/mol (109%) too favourable for the four in which HF replaces a borate's OH, and 6 (47%) off on average for the rest.", "smiles": "OO + O[Si](O)([SiH3])[SiH3] >> O + O[Si](O)([SiH3])O[SiH3]", "free_energy_at_25_C_kJ_per_mol": {"ωB97M-V": -546.1, "PBE0-D3(BJ)": -519.1, "r²SCAN-D4": -534.9, "LC-ωPBE-D3(BJ)": -534.3, "CCSD(T)": -556.0, "ωB97M-V in C-PCM": -548.6}, "energy_without_thermal_terms_by_ωB97M-V_kJ_per_mol": -561.4}, "other_saddles_or_held_points": {"about": "These are the structures' own B3LYP-D4 energies, with no thermal terms, above the reactants' complex. None is on the paths above.", "list": [{"between": ["an adduct", "a side reaction's product"], "is_a_saddle": true, "energy_kJ_per_mol": 74.6, "changing_bonds_ang": ["O–Si 1.90", "O–H 1.15", "F–H 1.44", "O–H 1.28", "O–H 1.04"]}, {"between": ["the reactants' complex", "the products' complex"], "is_a_saddle": true, "energy_kJ_per_mol": 94.2, "changing_bonds_ang": ["Si–Si 2.45", "Si–O 1.80", "Si–O 2.56", "O–O 1.63", "O–H 1.50", "O–H 1.04"]}]}, "starts_in_the_search": 7988, "series": ["Si–SiH₃, with OH or SiH₃ on the centre, in which what changes is the number of SiH₃ groups on the centre", "Si(SiH₃)–SiH₃, with H or OH on the centre, in which what changes is the number of OH groups on the centre", "Si(SiH₃)–SiH₃, with OH or F on the centre, in which what changes is the number of F groups on the centre", "M(OH)₂ with two M′H₃ groups, one of which leaves, in which what changes is the elements M and M′", "Si(SiH₃)(OH)₂–SiH₃ with each etchant"], "structures_ang": {"the separate cluster": ["O -1.272 -1.494 0.429", "Si -0.250 -0.180 0.429", "O -0.117 0.490 1.946", "Si -1.259 1.321 -1.077", "Si 1.951 -0.820 -0.104", "H -1.014 -2.288 0.924", "H -0.899 0.903 2.347", "H -2.605 1.724 -0.587", "H -0.422 2.542 -1.217", "H -1.409 0.693 -2.417", "H 2.867 0.349 -0.034", "H 1.998 -1.378 -1.482", "H 2.433 -1.861 0.844"], "the reactants' complex": ["O -1.155 -0.578 -0.151", "Si -0.607 0.367 1.113", "O 0.979 0.797 0.843", "Si -2.019 2.248 1.124", "Si -0.575 -0.899 3.096", "O 0.165 0.918 -2.980", "O -1.028 0.139 -2.783", "F 2.201 -0.789 -2.762", "O 0.108 -3.004 -0.185", "O 2.267 -1.317 -0.437", "O 1.167 2.634 -1.065", "H -0.790 -1.497 -0.203", "H 1.115 1.533 0.178", "H -1.503 3.273 2.069", "H -2.105 2.849 -0.234", "H -3.385 1.851 1.556", "H -0.076 -0.079 4.232", "H -1.941 -1.384 3.426", "H 0.318 -2.079 2.934", "H 0.893 0.245 -2.978", "H -1.044 -0.039 -1.805", "H 2.239 -1.019 -1.733", "H 0.007 -3.542 0.617", "H -0.065 -3.607 -0.925", "H 1.591 -2.028 -0.312", "H 1.908 -0.541 0.060", "H 0.632 3.431 -0.929", "H 0.702 2.121 -1.767"], "saddle 1": ["O -1.013 0.236 1.287", "Si -1.620 0.383 -0.296", "O -2.958 1.346 0.238", "Si -2.828 -1.453 -1.146", "Si -0.636 1.997 -1.716", "O 0.187 -2.044 -0.228", "O 0.109 -0.729 -0.817", "F 2.320 0.035 -1.058", "O 2.724 1.795 0.792", "O 2.075 -2.079 1.784", "O 1.329 0.316 2.323", "H 3.661 1.835 1.039", "H -1.620 0.619 1.942", "H -4.078 -0.954 -1.789", "H -2.108 -2.270 -2.159", "H -3.252 -2.362 -0.043", "H 0.272 1.482 -2.774", "H -1.734 2.740 -2.396", "H 0.124 2.986 -0.901", "H 0.283 -2.622 -1.006", "H 2.981 -2.131 1.439", "H -3.599 1.597 -0.443", "H 1.202 -0.357 -0.907", "H 1.918 0.960 1.766", "H 1.488 -2.182 0.997", "H 2.669 1.172 0.014", "H 1.701 -0.628 2.167", "H 0.403 0.310 1.888"], "intermediate 1": ["O -0.797 -0.052 1.420", "Si -1.477 0.151 -0.140", "O -2.853 0.979 0.586", "Si -2.731 -1.647 -1.013", "Si -0.864 2.031 -1.453", "O 0.370 -2.001 -0.403", "O 0.138 -0.630 -0.833", "F 2.299 0.279 -1.333", "O 2.617 2.078 0.660", "O 2.596 -1.905 1.226", "O 1.607 0.262 2.175", "H 2.567 1.558 -0.174", "H -1.397 0.245 2.122", "H -4.019 -1.139 -1.571", "H -2.072 -2.425 -2.100", "H -3.102 -2.617 0.060", "H 0.082 1.814 -2.581", "H -2.103 2.626 -2.033", "H -0.263 3.074 -0.570", "H 0.424 -2.476 -1.252", "H 1.852 -2.082 0.601", "H -3.552 1.234 -0.034", "H 1.366 -0.111 -1.101", "H 2.007 1.029 1.624", "H 2.600 -2.651 1.846", "H 2.006 2.821 0.534", "H 2.073 -0.600 1.868", "H 0.627 0.156 1.869"], "saddle 2": ["O 0.262 1.294 0.548", "Si 1.113 0.050 -0.296", "O 0.110 -1.216 -0.817", "Si 1.749 -1.106 1.716", "Si 3.438 0.271 -1.049", "O -0.316 1.297 -2.426", "O 1.135 0.913 -1.805", "F -1.103 1.145 2.501", "O -1.933 -2.265 0.573", "O -2.725 1.258 -1.133", "O -2.961 -0.012 1.052", "H -0.479 1.218 1.675", "H -0.210 -1.138 -1.731", "H 2.662 -2.241 1.386", "H 2.509 -0.226 2.653", "H 0.627 -1.696 2.510", "H 3.755 -0.874 -1.952", "H 4.315 0.102 0.150", "H 3.903 1.514 -1.723", "H -0.130 2.221 -2.664", "H -1.822 1.237 -1.546", "H -0.058 2.026 -0.007", "H -1.606 -2.701 1.375", "H -1.121 -1.965 0.081", "H -2.864 0.497 0.151", "H -3.331 0.928 -1.815", "H -2.570 -0.970 0.896", "H -2.349 0.437 1.696"], "the products' complex": ["O -0.146 1.136 1.097", "Si 1.120 0.090 0.915", "O 0.603 -1.452 0.765", "Si 2.614 0.164 2.713", "Si 2.836 0.333 -1.733", "O -1.547 -1.979 -0.733", "O 1.851 0.630 -0.450", "F -3.434 -0.075 0.158", "O -1.068 -0.259 -2.922", "O -1.928 1.374 -0.933", "O -2.238 0.384 2.576", "H -0.863 0.874 1.743", "H -0.202 -1.659 0.205", "H 3.171 1.535 2.863", "H 1.930 -0.207 3.981", "H 3.744 -0.778 2.494", "H 2.007 0.044 -2.930", "H 3.714 -0.829 -1.453", "H 3.659 1.538 -1.984", "H -2.286 -1.471 -0.343", "H -1.359 -1.502 -1.570", "H -2.756 0.629 -0.378", "H -0.162 -0.165 -3.258", "H -1.630 -0.313 -3.712", "H -1.182 1.405 -0.277", "H -1.579 0.867 -1.713", "H -2.782 0.117 1.803", "H -2.087 -0.433 3.076"], "saddle 3": ["O -0.124 -0.109 1.349", "Si -0.382 0.335 -0.242", "O -0.038 -1.337 -0.891", "Si -2.604 0.497 -0.992", "Si 1.359 1.379 -1.445", "O 0.298 3.166 0.660", "O -0.881 2.345 0.527", "F -1.352 1.744 2.755", "O -1.600 -3.260 -0.149", "O 2.441 -0.991 1.885", "O 2.346 -2.170 -0.545", "H -1.600 -3.366 0.817", "H 0.931 -1.691 -0.813", "H -3.483 1.033 0.079", "H -3.139 -0.823 -1.422", "H -2.653 1.423 -2.153", "H 1.796 0.445 -2.520", "H 2.545 1.663 -0.599", "H 0.896 2.625 -2.103", "H 0.017 3.993 0.228", "H -1.164 2.162 1.591", "H -0.519 0.485 2.039", "H -2.523 -3.063 -0.378", "H -0.657 -2.090 -0.594", "H 1.531 -0.620 1.794", "H 3.023 -0.218 1.950", "H 2.544 -1.754 0.337", "H 2.993 -1.803 -1.167"], "intermediate 2": ["O 0.639 -0.625 0.459", "Si 0.395 0.413 -0.870", "O -1.144 1.262 0.358", "Si -1.324 -0.235 -2.344", "Si 1.244 2.607 -0.797", "O 1.594 -1.486 -2.320", "O 1.766 -0.120 -1.827", "F -0.689 -1.267 2.361", "O -3.056 -0.530 1.022", "O -0.382 1.518 2.943", "O 2.629 -2.432 0.055", "H 1.399 -1.256 0.381", "H -1.924 0.661 0.499", "H -2.499 0.674 -2.260", "H -0.840 -0.219 -3.750", "H -1.809 -1.609 -2.037", "H 2.625 2.721 -1.336", "H 1.247 3.128 0.597", "H 0.363 3.491 -1.609", "H 2.044 -2.005 -1.612", "H -0.846 1.476 1.284", "H -0.136 -0.990 1.544", "H -2.410 -1.009 1.576", "H -3.349 -1.177 0.362", "H -0.534 0.571 3.118", "H -1.015 1.984 3.512", "H 2.473 -3.331 0.386", "H 3.541 -2.215 0.307"], "saddle 4": ["O -0.098 -1.579 0.826", "Si 0.089 -0.210 -0.145", "O -1.739 -0.156 -0.367", "Si 0.280 1.791 1.078", "Si 2.479 -0.460 -0.729", "O -1.072 0.279 -2.713", "O 0.261 -0.148 -1.826", "F -1.901 -2.030 2.408", "O 1.881 -3.244 1.433", "O -3.397 0.154 1.563", "O -0.315 2.906 -3.020", "H 0.691 -2.155 1.037", "H -1.931 0.156 -1.299", "H 1.574 1.850 1.810", "H 0.243 2.948 0.139", "H -0.819 1.973 2.067", "H 2.848 -1.597 -1.618", "H 3.249 -0.657 0.539", "H 3.014 0.789 -1.338", "H -0.812 1.221 -2.880", "H -3.031 -0.586 2.090", "H -1.160 -1.855 1.750", "H 2.184 -3.768 0.674", "H 2.686 -2.829 1.782", "H -2.434 0.062 0.347", "H -3.215 0.953 2.085", "H -0.044 3.201 -2.136", "H 0.489 2.990 -3.558"]}, "run_times": ["search by a learned potential (OrbMol-v2) plus a model of solvation (28 atoms): 895 s on 32 vCPUs (AMD EPYC).", "convergence of saddles, with the descents to their ends, by B3LYP-D4 in C-PCM water, in PySCF, 7 runs (28 atoms): 693 to 1,537 s each on 8 vCPUs (AMD EPYC, Intel Xeon).", "relaxation of the lowest candidates by B3LYP-D4 in C-PCM water, in PySCF, 4 runs (28 atoms): 369 to 605 s each on 8 vCPUs (AMD EPYC, Intel Xeon).", "vibrations by B3LYP-D4 in C-PCM water, in PySCF, 8 runs (28 atoms): 509 to 846 s each on 32 vCPUs (AMD EPYC, Intel Xeon).", "def2-TZVPD single points in PySCF, in four functionals in SMD water, and in ωB97M-V also in C-PCM and a vacuum, 16 runs (3 to 28 atoms): 18 to 1,541 s each on 4 vCPUs (AMD EPYC, Intel Xeon).", "search by a learned potential (OrbMol-v2) plus a model of solvation, 3 runs (13 to 15 atoms): 25 to 381 s each on 16 vCPUs (AMD EPYC).", "relaxation of the lowest candidates by B3LYP-D4 in C-PCM water, in PySCF, 5 runs (3 to 15 atoms): 17 to 145 s each on 4 vCPUs (AMD EPYC).", "vibrations by B3LYP-D4 in C-PCM water, in PySCF, 4 runs (3 to 15 atoms): 7 to 368 s each on 4 vCPUs (AMD EPYC).", "search by a learned potential (OrbMol-v2) plus a model of solvation, 2 runs (3 to 4 atoms): 10 to 60 s each on 4 vCPUs (AMD EPYC).", "vibrations by B3LYP-D4 in C-PCM water, in PySCF (14 atoms): 86 s on 16 vCPUs (AMD EPYC)."]}